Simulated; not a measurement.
{"formula": "Rb2KWO3F3", "space_group": "Fmm2", "property": "Bader charges", "method": {"name": "r²SCAN, with Bader's analysis of the density", "program": "our DFT code", "known_error": "In our tests on over 100 crystals, our DFT code's and VASP's mean charges of an element differed by 0.01 e in the median, and by about 0.3 e at most, in perchlorates, where our DFT code's match a calculation with all the electrons."}, "notes": ["Sites are numbered by element in the order of the structure's list, and are given only where an element's atoms differ by 0.05 e or more.", "A Bader charge is not an oxidation state: in a salt it's usually smaller, and in an alloy it also counts how the atoms share the space.", "Our own script averages the atoms' charges, and gives any maximum of the density on a bond between two like atoms of a non-metal or metalloid to those atoms.", "The values leave out spin–orbit coupling.", "The remaining notes are on the crystal's structure and ground state.", "In a wide-gap oxide of Ti, V, Nb, Ta, Mo or W, the gap in r²SCAN is typically 0 to 15% below the measured edge of absorption, by our tests."], "structure": {"cell": {"a": 8.797, "b": 8.961, "c": 9.114}, "sites": [["Rb", "8b", 0.25, 0.25, 0], ["K", "4a", 0, 0, 0.2397], ["W", "4a", 0, 0, 0.7541], ["O", "4a", 0, 0, 0.9478], ["O", "8d", 0.203, 0, 0.7145], ["F", "4a", 0, 0, 0.5155], ["F", "8c", 0, 0.2198, 0.7377]], "relaxed_in": "r²SCAN", "starting_structure": "a calculated one from the Materials Project"}, "values": {"mean_charges_e": {"Rb": 0.9, "K": 0.87, "W": 3.12, "O": -1.15, "F": -0.79}, "charges_of_unlike_sites_e": {"O1": -1.11, "O2": -1.17, "F1": -0.83, "F2": -0.77}, "mean_basin_volumes_Å3": {"Rb": 26.7, "K": 17.9, "W": 8.9, "O": 17.5, "F": 15.6}}, "ground_state": {"method": "r²SCAN", "program": "our DFT code", "energy_above_hull_meV_per_atom": 77, "magnetic_order": "none"}, "run_times": {"this_property": ["Our DFT code, r²SCAN single point with Bader charges (10 atoms, 6×6×6 k-mesh): 24 s on 4 vCPUs (Intel Xeon)."]}}